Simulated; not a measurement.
{"material": "Pmmn Cu₃Sn(100) on P2₁/c Pd₇Se₂(100)", "family": "joints between two conductors", "design": {"substrate": "Pd7Se2", "film": "Cu3Sn", "fit": 1}, "method": "One abrupt interface between two stoichiometric slabs in vacuum, at 0 K, with the film strained to the substrate. Indices are on the axes of each space group's standard setting. Each crystal was relaxed beforehand in r²SCAN+rVV10 in VASP. The learned potential PET-MAD ranked its faces and endings, and with D3 chose the arrangement, and but for magnetic metals and some other magnets set the film's thinning and inner displacements and each slab's far face, which DFT holds as they are. r²SCAN+rVV10 in our DFT code (PAW, 480 eV, dipole correction) relaxed up to 6 Å on each side of the interface, and the same atoms of each slab alone, for up to three pairs of endings. The values are those of the pair with the highest work of separation less the cost of its two cuts, which is the potential's less what the bare slabs gain in DFT.", "check_against_measurements": {"summary": "The works were compared with published values for 30 pairs. The 6 pairs of solid elements, whose values rest on estimated surface energies, were 0.27 J/m² off (root mean square), but the 24 of a metal on a carbide, nitride or boride, mostly measured as liquid drops and then raised by 28% (the median by which the solid metals' calculated surface energies exceed their liquids' measured surface tensions), were 1.3 J/m² too high on average, and their differences hardly beat predicting none (1.15 against 1.26 J/m²). The work functions of 41 faces, nearly all of elements, were 0.31 eV off, and 0.11 eV too low on average. Works between other compounds, and the distance, are unchecked. About a fifth of the library was added after this comparison: most of its magnets, ordered alloys and semimetals, every crystal of over 24 atoms, and those with Pr, Nd or a noble gas.", "properties": {"work of separation": {"bar": "missed, with an error in a change of 1.18 J/m², against a bar of 0.45 and 1.44 for predicting no change", "least_change_taken_as_resolved": "1.45 J/m²"}, "contact potential": {"bar": "missed, with an error in a change of 0.41 eV, against a bar of 0.30 and 0.82 for predicting no change", "least_change_taken_as_resolved": "0.45 eV"}}}, "warnings": ["Nothing tests how far the two crystals would react in time, or whether this interface could be grown. Other faces, endings or oxygen contents can give very different values."], "caution": "Some of these results are doubtful; see the notes after them.", "substrate": {"formula": "Pd7Se2", "space_group": "P2_1/c", "lattice_lengths_A": [5.568, 5.364, 9.458], "face": "(100)", "cells_in_the_ending": 1, "outer_planes_before_relaxing": "Pd₂, Pd₂ at 0.3 Å, Pd₂Se₂ at 1.4 Å, Pd₂ at 2.5 Å", "on_the_relaxed_bare_face": "each element's outermost atom lies at a depth of 0.0 Å for Se and 0.5 Å for Pd", "bare_work_function_eV": 5.12}, "film": {"formula": "Cu3Sn", "space_group": "Pmmn", "lattice_lengths_A": [4.282, 5.459, 4.757], "face": "(100)", "cells_in_the_ending": 1, "outer_planes_before_relaxing": "Cu₃Sn, Cu₃Sn at 2.1 Å", "on_the_relaxed_bare_face": "each element's outermost atom lies at a depth of 0.0 Å for Sn and 0.3 Å for Cu", "note": "The lattice lengths are the unstrained crystal's, and the bare levels the strained film's.", "bare_work_function_eV": 4.72}, "fit": "2 cells of Cu₃Sn(100) on 1 of Pd₇Se₂(100), with [010] along [010], in 50.7 Å² and 102 atoms; the film is strained by −0.6% and −1.8% in the plane and +1.3% along its normal", "values": {"work_of_separation_J_per_m2": 2.44, "shortest_distance_across_A": 2.55, "contact_potential_eV": -0.4}, "standard_errors": {}, "definitions": {"work_of_separation_J_per_m2": "The energy to part the interface into two relaxed slabs, with the film still strained.", "shortest_distance_across_A": "The shortest distance between an atom of the substrate and one of the film.", "contact_potential_eV": "The film's work function less the substrate's, on the bare faces that join."}, "search": ["the learned potential PET-MAD, with D3's dispersion, relaxed 48 placings of 3 pairs of endings, and has a work of separation of 2.75 J/m² for this one", "Pd₇Se₂ ends, before relaxing and in one cell of its face, in Pd₂, Pd₂ at 0.3 Å, Pd₂Se₂ at 1.4 Å, Pd₂ at 2.5 Å", "Cu₃Sn ends, before relaxing and in one cell of its face, in Cu₃Sn, Cu₃Sn at 2.1 Å"], "other_endings": ["in the same DFT with Pd₇Se₂ ending in Pd₂, Pd₂Se₂ at 1.0 Å, Pd₂ at 2.2 Å, Pd₂ at 2.6 Å, which ranks 0.13 J/m² behind: contact potential −0.14 eV and work of separation 2.42 J/m², with a bare work function of 4.86 eV for Pd₇Se₂ and Cu–Pd nearest across (its joined cell's furthest atom, of Sn, moved 0.74 Å)", "in the same DFT with Pd₇Se₂ ending in Pd₂Se₂, Pd₂ at 1.2 Å, Pd₂ at 1.6 Å, Pd₂ at 2.0 Å, which ranks 0.51 J/m² behind: contact potential −0.27 eV and work of separation 1.87 J/m², with a bare work function of 4.98 eV for Pd₇Se₂ and Cu–Se nearest across (its joined cell's furthest atom, of Pd, moved 0.42 Å)"], "bonding": "shortest distance across 2.55 Å (Cu–Pd, the film's atom first); contacts within 1.17 times their covalent radii and 0.7 Å of both atoms' shortest: Cu–Pd 27.6 per nm² at 2.55–2.78 Å, Sn–Pd 11.8 per nm² at 2.62–2.80 Å", "structure": {"cell_A": [[5.364, 0.0, 0.0], [0.0, 9.458, 0.0], [0.0, 0.0, 43.2]], "symbols": "Pd Pd Se Se Pd Pd Pd Pd Pd Pd Se Se Pd Pd Pd Pd Pd Pd Pd Pd Se Se Pd Pd Pd Pd Pd Pd Se Se Pd Pd Pd Pd Pd Pd Pd Pd Se Se Pd Pd Pd Pd Pd Pd Se Se Pd Pd Pd Pd Pd Pd Cu Cu Cu Sn Cu Cu Cu Sn Cu Cu Cu Sn Cu Cu Cu Sn Cu Cu Cu Sn Cu Cu Cu Sn Cu Cu Cu Sn Cu Cu Cu Sn Cu Cu Cu Sn Cu Cu Cu Sn Cu Cu Cu Sn Cu Cu Cu Sn", "substrate_atoms": 54, "positions_from_the_learned_potential_A": [[2.52, 0.63, 7.82], [0.16, 5.34, 7.81], [4.1, 7.28, 7.51], [3.96, 2.56, 7.51], [1.85, 3.12, 8.71], [0.84, 7.84, 8.71], [2.71, 5.78, 8.93], [5.34, 1.05, 8.93], [3.53, 8.4, 9.61], [4.52, 3.67, 9.62], [1.28, 4.6, 10.56], [1.4, 9.32, 10.56], [3.18, 1.56, 10.7], [4.86, 6.3, 10.7], [0.58, 2.26, 11.7], [2.1, 6.99, 11.7], [4.84, 8.91, 12.05], [3.21, 4.18, 12.05], [2.25, 0.12, 12.98], [0.43, 4.85, 12.98], [4.14, 6.69, 13.08], [3.91, 1.96, 13.08], [1.84, 2.7, 14.2], [0.84, 7.43, 14.2], [2.68, 5.44, 14.61], [0.0, 0.72, 14.61], [3.52, 8.18, 15.01], [4.52, 3.46, 15.01], [1.22, 4.2, 16.13], [1.46, 8.93, 16.13], [3.11, 1.31, 16.24], [4.93, 6.04, 16.24], [0.53, 1.96, 17.21], [2.15, 6.69, 17.21], [4.83, 8.57, 17.56], [3.21, 3.84, 17.56], [2.23, 9.22, 18.55], [0.46, 4.5, 18.55], [4.2, 6.48, 18.6], [3.85, 1.75, 18.6], [1.82, 2.34, 19.93], [0.86, 7.07, 19.94], [2.91, 5.03, 20.04], [5.13, 0.29, 20.04], [3.48, 7.66, 20.7], [4.55, 2.93, 20.69], [0.79, 4.68, 21.14], [1.89, 9.43, 21.14], [3.63, 1.0, 22.48], [4.42, 5.74, 22.47], [0.88, 1.63, 22.75], [1.8, 6.35, 22.74], [0.09, 8.39, 22.53], [2.6, 3.66, 22.53], [4.03, 1.26, 35.36], [0.03, 8.5, 35.35], [2.66, 8.51, 35.36], [1.35, 1.4, 35.69], [1.35, 7.74, 33.26], [0.06, 0.56, 33.28], [2.64, 0.56, 33.28], [4.03, 7.65, 33.26], [4.03, 1.22, 31.13], [0.02, 8.51, 31.12], [2.68, 8.51, 31.12], [1.35, 1.41, 31.09], [1.32, 7.83, 28.96], [5.31, 0.51, 28.99], [2.68, 0.54, 28.94], [3.99, 7.62, 28.97], [3.91, 1.32, 26.75], [5.27, 8.48, 26.85], [2.68, 8.51, 26.75], [1.23, 1.37, 26.86], [1.11, 7.74, 24.82], [5.14, 0.4, 24.76], [2.42, 0.55, 24.68], [3.71, 7.64, 24.33], [4.03, 5.99, 35.36], [0.03, 3.77, 35.35], [2.66, 3.78, 35.36], [1.35, 6.13, 35.69], [1.35, 3.01, 33.26], [0.06, 5.29, 33.28], [2.64, 5.29, 33.28], [4.03, 2.92, 33.26], [4.03, 5.95, 31.13], [0.02, 3.78, 31.12], [2.68, 3.78, 31.12], [1.35, 6.14, 31.09], [1.37, 3.1, 28.95], [0.02, 5.27, 28.94], [2.75, 5.24, 28.99], [4.06, 2.89, 28.97], [4.14, 6.06, 26.73], [0.03, 3.79, 26.77], [2.8, 3.75, 26.84], [1.46, 6.1, 26.85], [1.56, 3.03, 24.82], [0.25, 5.28, 24.69], [2.9, 5.14, 24.75], [4.32, 2.9, 24.36]], "relaxed_positions_A": [[2.52, 0.63, 7.82], [0.16, 5.34, 7.81], [4.1, 7.28, 7.51], [3.96, 2.56, 7.51], [1.85, 3.12, 8.71], [0.84, 7.84, 8.71], [2.71, 5.78, 8.93], [5.34, 1.05, 8.93], [3.53, 8.4, 9.61], [4.52, 3.67, 9.62], [1.28, 4.6, 10.56], [1.4, 9.32, 10.56], [3.18, 1.56, 10.7], [4.86, 6.3, 10.7], [0.58, 2.26, 11.7], [2.1, 6.99, 11.7], [4.84, 8.91, 12.05], [3.21, 4.18, 12.05], [2.25, 0.12, 12.98], [0.43, 4.85, 12.98], [4.14, 6.69, 13.08], [3.91, 1.96, 13.08], [1.84, 2.7, 14.2], [0.84, 7.43, 14.2], [2.68, 5.44, 14.61], [0.0, 0.72, 14.61], [3.52, 8.18, 15.01], [4.52, 3.46, 15.01], [1.22, 4.2, 16.13], [1.46, 8.93, 16.13], [3.11, 1.31, 16.24], [4.93, 6.04, 16.24], [0.53, 1.96, 17.21], [2.15, 6.69, 17.21], [4.83, 8.57, 17.56], [3.21, 3.84, 17.56], [2.21, 9.22, 18.54], [0.47, 4.49, 18.54], [4.23, 6.45, 18.59], [3.82, 1.71, 18.59], [1.84, 2.36, 19.95], [0.84, 7.09, 19.96], [2.89, 5.07, 20.04], [5.16, 0.34, 20.04], [3.48, 7.7, 20.65], [4.56, 2.97, 20.65], [0.78, 4.72, 21.14], [1.91, 9.46, 21.14], [3.64, 1.06, 22.5], [4.41, 5.79, 22.49], [0.9, 1.68, 22.76], [1.79, 6.4, 22.76], [0.08, 8.45, 22.52], [2.61, 3.72, 22.52], [4.03, 1.28, 35.42], [0.03, 8.52, 35.42], [2.66, 8.52, 35.42], [1.34, 1.42, 35.75], [1.35, 7.76, 33.32], [0.05, 0.58, 33.34], [2.64, 0.58, 33.34], [4.03, 7.67, 33.32], [4.03, 1.24, 31.19], [0.01, 8.52, 31.18], [2.68, 8.52, 31.18], [1.35, 1.42, 31.15], [1.34, 7.83, 28.98], [5.32, 0.52, 29.02], [2.68, 0.54, 28.98], [4.01, 7.62, 29.02], [3.93, 1.34, 26.76], [5.27, 8.5, 26.86], [2.69, 8.52, 26.76], [1.25, 1.38, 26.86], [1.11, 7.78, 24.82], [5.14, 0.42, 24.74], [2.43, 0.57, 24.68], [3.72, 7.66, 24.33], [4.03, 6.01, 35.42], [0.03, 3.79, 35.42], [2.66, 3.79, 35.42], [1.34, 6.15, 35.75], [1.35, 3.03, 33.32], [0.05, 5.3, 33.34], [2.64, 5.31, 33.34], [4.03, 2.94, 33.32], [4.03, 5.96, 31.19], [0.01, 3.79, 31.18], [2.68, 3.8, 31.18], [1.35, 6.15, 31.15], [1.36, 3.11, 28.98], [0.01, 5.27, 28.98], [2.73, 5.25, 29.01], [4.05, 2.89, 29.02], [4.12, 6.07, 26.76], [-0.0, 3.79, 26.77], [2.79, 3.77, 26.85], [1.44, 6.11, 26.86], [1.57, 3.06, 24.82], [0.25, 5.3, 24.68], [2.91, 5.15, 24.74], [4.33, 2.93, 24.34]], "largest_force_eV_per_A": 0.02}, "notes_on_the_results": {"warnings": ["Alone, the slab of Pd₇Se₂ has rearranged, moving an atom of Se by 1.5 Å. Its bare levels are that slab's, and the work is measured against it."]}, "run_times": ["structure search with the learned potential PET-MAD and D3 (102 atoms): 388 s on 16 vCPUs (AMD EPYC).", "r²SCAN+rVV10 relaxation of a slab in our DFT code, 7 runs (48 to 102 atoms): 114 to 437 s each on 16 vCPUs (AMD EPYC).", "r²SCAN+rVV10 single point of a slab in our DFT code, 7 runs (48 to 102 atoms): 60 to 348 s each on 16 vCPUs (AMD EPYC)."]}